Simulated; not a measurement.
{"formula": "FeSbO2F2", "space_group": "C2/c", "property": "dielectric response", "method": {"name": "r²SCAN+U (U = 2.5 eV on Fe) finite displacements for the vibrations and the Born charges, by forces and Berry phases, and PBEsol+U (U = 3.5 eV on Fe) perturbation theory for the electronic permittivity, at 0 K, in its magnetic order", "program": "dft", "known_error": "In our tests on magnetic insulators, nearly all with a U, PBEsol's electronic permittivity on its own structures was typically 17% above the measured one (17 crystals, whose mean errors ran from 5 to 40%), and in CrN, where it stood in as it does here, both permittivities were about 35% above those of one measured film."}, "notes": ["The indices and the reflectance, at normal incidence, hold well below the gap and above the vibrations, and the polarisability is by Clausius and Mossotti's relation. A single permittivity is a mean over directions, and the single index and the reflectance follow from the mean electronic permittivity. The principal indices are listed lowest first, and the birefringence is their spread.", "Tensors have x along a and y in the plane of a and b, and a Born tensor is that of the atom at its site's listed position, with a row for each direction of the field.", "The listed frequencies are harmonic, at Γ and transverse, with each degenerate set given once. Stability away from Γ wasn't calculated.", "The values leave out spin–orbit coupling.", "The remaining notes are on the crystal's structure and ground state.", "In our tests on oxides, the gap in r²SCAN with a U missed measured ones by 0.5 eV on average, and was about as often too wide as too narrow.", "r²SCAN+U can choose the wrong magnetic order, or give one to a crystal that really has none."], "caution": "Some of these results are doubtful; see the notes after them.", "values": {"static_permittivity": 19.5, "electronic_permittivity": 5.47, "ionic_permittivity": 14.0, "refractive_index": 2.34, "principal_refractive_indices": [2.095, 2.218, 2.667], "birefringence": 0.572, "reflectance_below_the_gap": 0.161, "electronic_polarisability_Å3_per_formula_unit": 11.4, "static_permittivity_tensor": [[28.8, 0, -9.8], [0, 10.2, 0], [-9.8, 0, 19.5]], "electronic_permittivity_tensor": [[6.98, 0, -0.52], [0, 4.39, 0], [-0.52, 0, 5.05]], "born_charges_e": [{"site": "Fe", "mean": 4.2, "tensor": [[5.34, 0.85, 0.01], [0.67, 3.76, -0.32], [-0.07, 0.04, 3.49]]}, {"site": "Sb", "mean": 3.7, "tensor": [[3.83, 0, -0.74], [0, 2.79, 0], [-0.69, 0, 4.48]]}, {"site": "O", "mean": -2.49, "tensor": [[-3.35, -0.83, 0.3], [-0.82, -1.75, -0.46], [0.31, -1.22, -2.37]]}, {"site": "F", "mean": -1.46, "tensor": [[-1.23, -0.17, 0.06], [-0.13, -1.53, 0.62], [0.07, 0.73, -1.62]]}], "infrared_active_frequencies_cm-1": [92, 130, 159, 186, 189, 216, 217, 259, 307, 323, 336, 352, 352, 432, 441, 460, 551, 628], "permittivity_that_each_adds": [2.78, 0.06, 2.36, 0.66, 1.44, 0.01, 0.83, 0.38, 2.74, 0.16, 0.3, 0.88, 0.01, 0.19, 0.3, 0.0, 0.72, 0.21], "other_optical_frequencies_cm-1": [104, 119, 199, 202, 210, 233, 233, 294, 295, 384, 430, 454, 458, 679, 707], "highest_polar_longitudinal_frequency_cm-1": 689}, "structure": {"cell": {"a": 11.917, "b": 4.989, "c": 5.512, "beta": 103.85}, "sites": [["Fe", "4c", 0.25, 0.25, 0], ["Sb", "4e", 0, 0.1836, 0.25], ["O", "8f", 0.0979, 0.0886, 0.9705], ["F", "8f", 0.1975, 0.4507, 0.6809]], "relaxed_in": "r²SCAN+U (U = 2.5 eV on Fe)", "starting_structure": "a measured one from the Crystallography Open Database"}, "ground_state": {"method": "r²SCAN+U", "program": "dft", "energy_above_hull_meV_per_atom": 0, "magnetic_order": "antiferromagnetic"}, "notes_on_the_results": {"notes": ["Perturbation theory here doesn't take r²SCAN with spin, so the electronic permittivity is PBEsol+U's, on the same structure. HSE06 gave no electronic permittivity. The response to a field didn't converge with the k-points of our usual mesh, and no finer one was run. So PBEsol stood in for HSE06, with a U of 3.5 eV on Fe. In our tests PBEsol+U's value was 8 to 34% above HSE06's in seven magnets, and 81% in one with a narrow gap, so it doesn't compare well with another crystal's in HSE06.", "Of the 14.0 that the ions add to the mean permittivity, 2.78 comes from the vibration at 92 cm⁻¹ (kinetic energy 42% Sb, 30% F and 25% Fe), 2.74 from that at 307 cm⁻¹ (59% O and 26% Fe) and 2.36 from that at 159 cm⁻¹ (36% F, 22% O, 21% Fe and 21% Sb). The polar vibrations' mean frequency, weighted by what each adds and taken over inverse squares, is 160 cm⁻¹.", "The lowest optical vibration's kinetic energy is 42% Sb, 30% F and 25% Fe, and the highest one's 98% O.", "The structure's symmetry forbids piezoelectricity.", "For comparison, the crystal was relaxed again and calculated wholly in PBEsol, with a U of 3.5 eV on Fe. Its volume there is 0.1% smaller. That gives a mean electronic permittivity of 5.51 and a static one of 20.7, with the lowest vibration at 85 cm⁻¹. That relaxation, and any run in PBEsol with phonons or Berry phases, count in this record's times, but not in its values.", "A separate calculation in HSE06, on the structure that is given, and free to go on to a finer k-mesh, gave a mean electronic permittivity of 4.18."]}, "run_times": {"this_property": ["r²SCAN+U finite-difference Γ-point phonons with their ground state (24 atoms, 48 k-points, spin-polarised): 12 min on 16 vCPUs (AMD EPYC).", "r²SCAN+U single point with Berry-phase polarisation, 19 runs (24 atoms, 108 k-points, spin-polarised): 94 s to 7.8 min each on 16 vCPUs, summing to 76 min.", "HSE06 single point (24 atoms, 18 k-points, spin-polarised): 2.3 min on 16 vCPUs (AMD EPYC).", "HSE06 DFPT permittivity and Born charges with their ground state (24 atoms, 18 k-points, spin-polarised): 20 min on 32 vCPUs (AMD EPYC).", "PBEsol+U single point (24 atoms, 32 k-points, spin-polarised): 50 s on 4 vCPUs (Intel Xeon).", "PBEsol+U single point, 2 runs (24 atoms, 140 k-points, spin-polarised): 19 to 22 s each on 16 vCPUs (AMD EPYC).", "PBEsol+U single point with band energies, 5 runs (24 atoms, 140 k-points, spin-polarised): from 17 s (bands at 14 k-points) to 95 s (bands at 94 k-points) on 16 vCPUs, summing to 3.1 min.", "PBEsol+U DFPT permittivity and Born charges with their ground state (24 atoms, 80 k-points, 320-point k-mesh for the field's response in a reduced basis, spin-polarised): 5.0 min on 32 vCPUs (AMD EPYC).", "PBEsol+U relaxation (24 atoms, 32 k-points, spin-polarised, 8 steps): 40 s on 16 vCPUs (AMD EPYC).", "PBEsol+U DFPT Γ-point phonons, permittivity and Born charges with their ground state (24 atoms, 80 k-points, 320-point k-mesh for the field's response in a reduced basis, spin-polarised): 36 min on 32 vCPUs (AMD EPYC).", "Together these used 59 vCPU-hours."]}}